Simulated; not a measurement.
{"formula": "UNpO4", "space_group": "R-3m", "property": "Mössbauer parameters", "of": {"nucleus": "237Np"}, "method": {"name": "r²SCAN", "program": "dft", "known_error": "In our tests its isomer shifts missed 6 measured ones by 6 mm/s on average, of a range of 92."}, "notes": ["The parameters are for atoms at rest. They are calculated with harder PAW data than usual. Velocities are for the γ ray of 59.54 keV. They are calculated without the U, on the structure and in the magnetic order that r²SCAN+U gave. The coupling is eQVzz, for the ground level's tabulated quadrupole moment Q of +3886 mb (Stone, IAEA, INDC(NDS)-0833, 2021).", "The isomer shift is against NpAl₂, from the density at the nucleus by a straight line that is fitted to the measured shifts of 6 sites. So few sites, of which only one is in a metal, make the known error itself unsure. The one of Np(VI) was missed by 16 mm/s when it was left out of the fit. We haven't compared this nucleus's calculated couplings with measured ones.", "Spin–orbit coupling is left out, which can move the gradients at and beside U and Np. In our tests it moved some heavy elements' by next to nothing, and Bi's in Bi₂Se₃ by over half.", "The gradients are those of the magnetic state, whose order, uneven filling of the orbitals or slight distortion can give a site a gradient or an asymmetry that the structure's symmetry forbids.", "The remaining notes are on the crystal's structure and ground state.", "The ground state's moments on uranium and neptunium are the spins alone, without the orbital moments that spin–orbit coupling brings. The real moments on uranium and neptunium, and their order, may be quite different, or they may vanish.", "In our tests on UO₂, CeO₂ and CeF₃, the gap in r²SCAN+U was about 1 to 3 eV too narrow (against the measured gaps in Chen and Kaltsoyannis, J. Phys. Chem. C 126, 11426, 2022; Lukens et al., Chemical Science, 2023; and Itoh et al., Journal of Luminescence, 2009).", "r²SCAN+U can choose the wrong magnetic order, or give one to a crystal that really has none."], "caution": "The crystal's structure or ground state is in some doubt; see the notes after the results.", "values": {"sites": {"Np": {"isomer_shift_mm_per_s": -1, "quadrupole_coupling_mm_per_s": null}}}, "structure": {"cell": {"a": 3.848, "c": 19.035}, "sites": [["U", "3a", 0, 0, 0], ["Np", "3b", 0, 0, 0.5], ["O", "6c", 0, 0, 0.1254], ["O", "6c", 0, 0, 0.3752]], "relaxed_in": "r²SCAN+U (U = 1 eV on uranium and 1 eV on Np)", "starting_structure": "a calculated one from the Alexandria database"}, "ground_state": {"method": "r²SCAN+U", "program": "dft", "energy_above_hull_meV_per_atom": 7, "magnetic_order": "ferromagnetic"}, "notes_on_the_results": {"notes": ["At Np the calculation gives a quadrupole coupling eQVzz of +12.29 mm/s, from Vzz = +6.28 at 82° to its shortest bond (to O) and η = 0.56, with Vzz in 10²¹ V/m².", "No quadrupole coupling is given as a value, since the f shell may be partly filled, and this calculation can't be relied on for which of its orbitals are filled.", "No hyperfine field is given, since at Np it usually comes mostly from the 5f electrons' orbital moment, which needs spin–orbit coupling.", "The remaining notes are on the crystal's structure and ground state.", "An order of the f orbitals strains the crystal by up to 1.2% and shifts atoms by up to 0.02 Å, which is averaged out in the structure that is given.", "The electrons with a U may settle in several states, and this is the lowest that a search found in this cell. An order of f orbitals can distort a crystal far more here than it really does."]}, "run_times": {"this_property": ["r²SCAN single point, 2 runs (6 atoms, spin-polarised): 29 s (108 k-points) and 84 s (500 k-points) on 4 vCPUs (Intel Xeon).", "r²SCAN single point with electric field gradients (6 atoms, 500 k-points, spin-polarised, 800 eV cutoff): 3.3 min on 4 vCPUs (Intel Xeon).", "Together these used 21 vCPU-minutes."]}}